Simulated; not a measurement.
{"compound": "C3H9Cl3N2Si", "formula": "C3H9Cl3N2Si", "g_per_mol": 207.6, "smiles": "CN(C)N(C)[Si](Cl)(Cl)Cl", "crystal": "The start is a measured structure (Woski and Mitzel, 2009, Zeitschrift fuer Naturforschung, Teil B. Anorganische Chemie, Organische Chemie (42,1987-) 64 83; COD 7221525). As it's used here, it's in P2_1/c and is made of molecules, with 4 C3H9Cl3N2Si in a primitive cell.", "method": "Plane-wave PAW DFT in VASP 6.6.1, at 520 eV, without spin–orbit coupling. rev-vdW-DF2 relaxed the crystal, with its cell and in its starting symmetry unless a mode at Γ proved clearly unstable, and the free molecule. r²SCAN-D4, r²SCAN+rVV10 and, in all but the dearest crystals, PBE0-D4 are single points on those structures. The compound is taken to stay this crystal and to evaporate whole: melting, other crystal forms, the loss of a ligand and decomposition weren't calculated, so a value doesn't show that it can be sublimed. Each molecule is in a cube that keeps it over 9 Å from its images, with a dipole correction. The crystal's k-mesh is 2×2×2 for its energies, in a primitive cell of 7.5×10.6×11.5 Å. PBE0's exact exchange is cut off at 7 Å in both phases. No larger or smaller molecule was tried in the vapour. Every method shares rev-vdW-DF2's harmonic vibrations. The crystal has no thermal expansion or disorder, which overstates the entropy of sublimation and the pressure. The gas is ideal, with one conformer and any mirror image. Above its melting point the real pressure is the liquid's, which is lower. The vibrations come from finite differences, of 0.015 Å in the gas and 0.015 Å in the crystal, in a cell of 144 atoms at one k-point, with Phonopy and no dipole–dipole correction. Imaginary modes count as real, and none as under 8 cm⁻¹. By our own approximation, each group that can turn has a weak further spring, so that its entropy tends to a free rotor's and doesn't grow without limit.", "known_errors": ["In a check against measurements, rev-vdW-DF2 met our marks for enthalpies and temperatures, but missed our mark for changes between like compounds. They're mostly halides, carbonyls, cyclopentadienyls and β-diketonates, with no amide or alkoxide. Some vibrations, single points and gases' shapes were redone after its first scores.", "On 69 measured crystals the enthalpy's mean error was 13% in rev-vdW-DF2, 13% in r²SCAN-D4, 19% in r²SCAN+rVV10 and 11% in PBE0-D4, with biases of +8%, +3%, +17% and +3%. Part of that is the measurements', as two of one compound differ by 13% on average, in the 39 that have several. In rev-vdW-DF2 the change between 92 like pairs was off by 14 kJ/mol (81% of its mean size), with the right sign in 40 of the 53 changes of 10 kJ/mol or more.", "On 29, the kelvins at which a measured pressure is reached were off by 8%, 12%, 8% and 12%, in that order of methods, and the pressures by a mean 1.0, 1.6, 1.0 and 1.7 powers of ten. For the 16 metal-organics, hypothetical packings included, log10 of the calculated pressure over the measured one averaged +1.2, +1.9, +0.1 and +2.4, and 9 M(acac)3's entropies of sublimation were 12 to 20% too high, which r²SCAN+rVV10's high enthalpies offset.", "Hypothetical packings were off by 24% in 25 enthalpies and 15% in 6 temperatures, in rev-vdW-DF2. The worst temperature, ZrBr4's, was off by -44%.", "A second DFT program, our DFT code, repeated 44 early crystals' static energies on the same structures. It differed by a mean 1.5% in r²SCAN+rVV10, but was always lower in rev-vdW-DF2: by 4 to 7% for compounds with carbon, and by up to 18% for halides.", "In small crystals, 680 eV (six tested) or finer grids (five) moved the static energies by 0.6% at most. Another 3 Å on the least vacuum and the mesh's least repeat (eleven) moved them by up to 0.3%, or 2% in SbI3. A larger cell for the vibrations moved six crystals' entropies by up to 1.6%, and their lowest optical modes by up to 7%, but in 39 whose first cell had forces of over 0.04 eV/Å it moved the entropy by up to 6%, and in 17 of those a low mode by 10 to 58%. ", "For a random 30 early molecules of over 35 atoms, a longer search of the gas's shapes, from another seed, gained at most 0.6 kJ/mol (0.3% of the static energy). "], "spin": {"net_unpaired_electrons": "0", "about": "No other spin of the crystal's own molecule was calculated."}, "sublimation": [{"change": "C3H9Cl3N2Si, crystal → C3H9Cl3N2Si, gas", "static_energy_kJ_per_mol": {"rev-vdW-DF2": 81.8, "r²SCAN-D4": 73.0, "r²SCAN+rVV10": 82.9, "PBE0-D4": 73.5, "range": "9.9 kJ/mol, 13% of their mean size"}, "enthalpy_at_298_K_kJ_per_mol": {"rev-vdW-DF2": 76.8, "r²SCAN-D4": 68.0, "r²SCAN+rVV10": 77.8, "PBE0-D4": 68.4, "range": "9.8 kJ/mol, 13% of their mean size"}, "entropy_at_298_K_and_1_bar_J_per_mol_K": 195, "zero_point_change_kJ_per_mol": -2.6}], "vapour_pressure_over_the_crystal": {"°C": [-25, 25, 75], "log10_Pa": {"r²SCAN-D4": [0.9, 3.3, 5.0], "r²SCAN+rVV10": [-1.2, 1.5, 3.5], "PBE0-D4": [0.8, 3.2, 4.9]}, "K_at_which_it_is_133_Pa_(1_Torr)": {"rev-vdW-DF2": 307, "r²SCAN-D4": 272, "r²SCAN+rVV10": 311, "PBE0-D4": 274, "range": "39 K, 13% of their mean size"}}, "parts_of_the_first_static_energy_kJ_per_mol": {"parting_the_rigid_molecules_in_rev-vdW-DF2": 82.9, "their_relaxing_in_the_gas_in_rev-vdW-DF2": -1.0, "the_D4_term_of_r²SCAN-D4": 43.0, "the_D4_term_of_PBE0-D4": 76.4}, "in_rev-vdW-DF2": {"mean_bonds_Å": {"measured": {"Si–Cl": 2.028, "Si–N": 1.653}, "relaxed_crystal": {"Si–Cl": 2.061, "Si–N": 1.682}, "gas": {"Si–Cl": 2.054, "Si–N": 1.692}}, "crystal": {"density_g_per_cm3": 1.574, "short_contacts_between_molecules_Å": {"Cl···H": 2.84, "Cl···Cl": 3.49, "N···H": 2.73}, "lowest_optical_modes_at_Γ_cm-1": "19 31 36 39 39 42 43 47 50 50 51 52", "space_group": "P2_1/c", "hall_symbol": "-P 2ybc", "cell_Å_and_degrees": [7.456, 11.453, 10.634, 90.0, 105.252, 90.0], "fractional_sites": "Cl 0.8579 0.6319 0.2453; Cl 0.7809 0.8753 0.0757; Cl 0.9917 0.8839 0.3921; Si 0.7813 0.8037 0.2537; N 0.4434 0.7640 0.1961; N 0.5808 0.8231 0.2953; C 0.3037 0.8448 0.1206; C 0.3620 0.6647 0.2482; C 0.5311 0.8825 0.4026; H 0.3740 0.9139 0.0798; H 0.2103 0.7964 0.0401; H 0.2177 0.8851 0.1794; H 0.2782 0.6916 0.3153; H 0.4738 0.6060 0.3001; H 0.2698 0.6173 0.1662; H 0.6580 0.9221 0.4647; H 0.4288 0.9526 0.3667; H 0.4767 0.8214 0.4639"}, "gas": {"C3H9Cl3N2Si": {"search": "The learned potential OrbMol-v2 relaxed 16 shaken starts, with any groups turned, and no other isomer tried. DFT relaxed the shape that it has in the crystal's start, and the potential's lowest. They ended within 0.3 kJ/mol.", "dipole_D": 3.7, "symmetry_within_0.3_Å": {"symmetry_number": 1}, "lowest_modes_cm-1": "42 76 99 107 139 153 180 198 222 223 238 242", "structure_Å": "Cl -0.863 -1.417 1.433; Cl 1.641 0.708 1.270; Cl -1.471 1.798 0.853; Si -0.183 0.250 0.445; N 0.786 -1.038 -1.462; N -0.118 0.044 -1.233; C 1.990 -0.625 -2.177; C 0.133 -2.201 -2.056; C -0.764 0.720 -2.348; H 2.438 0.235 -1.661; H 2.707 -1.458 -2.164; H 1.795 -0.355 -3.236; H -0.746 -2.468 -1.454; H 0.840 -3.043 -2.042; H -0.182 -2.032 -3.107; H -0.029 1.190 -3.023; H -1.395 0.030 -2.934; H -1.409 1.511 -1.944"}}}, "run_times": ["r²SCAN single point on a molecule, to choose its spin, in VASP (18 atoms): 49 s on 16 vCPUs (Intel Xeon).", "rev-vdW-DF2 relaxation of a crystal and its cell in VASP (72 atoms): 471 s on 16 vCPUs (Intel Xeon).", "rev-vdW-DF2 force constants of a crystal by finite differences in VASP, 2 runs (144 atoms): 3,528 to 4,502 s each on 16 vCPUs (AMD EPYC).", "phonons and free energies from the force constants, in Phonopy (72 atoms): 4 s on 4 vCPUs (Intel Xeon).", "single points on a crystal, up to r²SCAN+rVV10, in VASP (72 atoms): 264 s on 16 vCPUs (AMD EPYC).", "single points on a crystal, up to PBE0, in VASP (72 atoms): 1,199 s on 16 vCPUs (Intel Xeon).", "rev-vdW-DF2 single point on a molecule in its crystal's shape, in VASP (18 atoms): 81 s on 16 vCPUs (AMD EPYC).", "a search of a molecule's shapes, with the learned potential OrbMol-v2 (18 atoms): 24 s on 8 vCPUs (AMD EPYC).", "rev-vdW-DF2 relaxation of a molecule in VASP, 2 runs (18 atoms): 126 to 219 s each on 16 vCPUs (AMD EPYC).", "rev-vdW-DF2 force constants of a molecule by finite differences in VASP (18 atoms): 1,912 s on 16 vCPUs (AMD EPYC).", "single points on a molecule, up to r²SCAN+rVV10, in VASP (18 atoms): 188 s on 16 vCPUs (Intel Xeon).", "single points on a molecule, up to PBE0, in VASP (18 atoms): 93 s on 16 vCPUs (AMD EPYC)."]}